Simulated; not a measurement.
{"formula": "BaSe", "space_group": "Fm-3m", "property": "relaxed structure and ground state", "method": {"name": "r²SCAN", "program": "ABINIT 10.8.3", "in_general": "The crystal is relaxed with density functional theory in ABINIT, a plane-wave PAW code, using r²SCAN, a meta-GGA functional, with spin. DFT starts from a learned potential's guess (PET-MAD or PET-OMat) where that lies near the starting structure, and from the starting structure too where the guess goes far. A few collinear magnetic orders are tried wherever a moment survives, and the relaxation keeps the starting symmetry unless such an order lowers it. All this is at 0 K, for perfectly ordered crystals, without zero-point energy, spin–orbit coupling, a Hubbard U or long-range dispersion forces. ABINIT's PAW files are the JTH set, which was made with PBE."}, "values": {"volume_Å3_per_atom": 37.06, "density_g_per_cm3": 4.85, "formation_energy_eV_per_atom": -2.357, "band_gap_eV": 2.32, "least_direct_gap_eV": 2.56, "magnetic_order": "none"}, "structure": {"cell": {"a": 6.668}, "sites": [["Ba", "4a", 0, 0, 0], ["Se", "4b", 0.5, 0.5, 0.5]], "relaxed_in": "r²SCAN", "starting_structure": "a measured one from the Crystallography Open Database", "before_relaxation": {"space_group": "Fm-3m", "cell": {"a": 6.6}, "sites": [["Ba", "4a", 0, 0, 0], ["Se", "4b", 0.5, 0.5, 0.5]]}}, "measured": ["Measured at an unlisted temperature: a = 6.600 Å (Wyckoff, Crystal Structures, volume 1, 1963; COD 9008601). The relaxed volume is 3.1% larger."], "notes_on_the_results": {"notes": ["Relaxed BaSe: space group Fm-3m, 2 atoms in the primitive cell, 37.06 Å³ per atom, 4.85 g/cm³", "Neighbours: Ba has 6 Se at 3.33 Å [BaSe₆ octahedron]. Se has 6 Ba at 3.33 Å.", "Formation energy: −2.357 eV per atom, from bcc Ba (space group Im-3m) and trigonal Se (space group P3_121).", "Magnetism: no moments survive from a start with parallel spins.", "Band gap (r²SCAN): 2.32 eV, indirect, from Γ to X. The least direct gap is 2.56 eV, at X."]}, "run_times": {"this_calculation": ["ABINIT, r²SCAN single point (2 atoms, 4×4×4 k-mesh, spin-polarised, light settings): 27 s on 16 vCPUs (AMD EPYC).", "The learned potential PET-OMat, finite-difference Hessian to precondition DFT's relaxation, 2 runs (2 atoms): 11 to 12 s each on 4 vCPUs (AMD EPYC).", "ABINIT, r²SCAN relaxation, 2 runs (2 atoms, 3 steps): 71 s (4×4×4 k-mesh) and 82 s (7×7×7 k-mesh) on 16 vCPUs (AMD EPYC).", "ABINIT, r²SCAN single point with band energies (2 atoms, 5×5×5 k-mesh, bands at 71 k-points): 40 s on 16 vCPUs (AMD EPYC).", "Together these used 60 vCPU-minutes."]}}